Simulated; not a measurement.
{"formula": "Mg3(BO3)F3", "space_group": "P6_3/m", "property": "point defect", "of": {"defect": "Pm on Mg's site"}, "method": {"name": "r²SCAN supercell at one k-point, searched from several starting structures in PBEsol, corrected for its size, and set against HSE06's band edges, with the 4f electrons of Pm held in the core, as many as Pm³⁺ has", "program": "VASP 6.6.1, with our DFT code for the band edges and the permittivity, and pydefect 0.10.1 for the correction", "known_error": "This sort of defect wasn't checked systematically, but donors' levels deeper than 0.1 eV were 0.4 eV from measured ones on average, and anion vacancies' 0.6 eV; any level at which the 4f shell of Pm gains or loses an electron is missing, and so is any charge that needs one; formation energies were 0.5 eV off for Schottky and Frenkel pairs, nearly all in halides, and a like calculation of neutral oxygen vacancies was 0.8 eV off."}, "notes": ["Charges from +1 to −1 were calculated, in a supercell of 120 atoms whose images lie 10.8 Å apart. There, at one mean-value k-point, away from Γ, VASP relaxed eleven defect structures with PBEsol, and then, with r²SCAN, the best at each charge that the defect held. A relaxation stops, often at its first step in the second functional, once it is predicted to gain under 4 meV more in the first or 8 meV in the second, and that gain is counted. One that runs out of steps may have up to 50 meV left. The size correction (after Kumagai and Oba) uses a static permittivity of 5.3 to 5.6 by axis.", "The 4f electrons of Pm are held in the core, so any band edge, level or trapping that they would bring is left out.", "This Pm has its usual valence at a charge of +1, so at −1 the last electrons may be trapped on the host's atoms beside it. Only the nearest neighbours are listed, so longer bonds may be left out. HSE06 often makes so wide a gap too narrow, by a few tenths of an eV or, in the widest, by over 2 eV, so levels may lie further from one edge or both than is given, and one just inside the true gap may be missed. The edges' error also passes into the formation energies of charged states, and of those with a shallow or localised carrier.", "The remaining notes are on the crystal's structure and ground state.", "The gap in r²SCAN is typically 20 to 30% too narrow, by our tests."], "caution": "Some of these results are doubtful; see the notes after them.", "structure": {"cell": {"a": 8.806, "c": 3.088}, "sites": [["Mg", "6h", 0.367, 0.0299, 0.25], ["B", "2c", "1/3", "2/3", 0.25], ["O", "6h", 0.1545, 0.6042, 0.25], ["F", "6h", 0.3, 0.2101, 0.25]], "relaxed_in": "r²SCAN", "starting_structure": "a calculated one from the Materials Project"}, "values": {"host_band_gap_eV": 7.59, "stable_charges": [1], "further_charges_may_be_stable": true, "transition_levels": [], "formation_energy_with_fermi_level_at_valence_band_top_eV": {"+1": -2.87}, "formation_energy_with_fermi_level_in_mid_gap_eV": 0.92, "growth_for_these_energies": {"favours_the_defect": "most", "chemical_potentials_from_elements_at_0_K_eV": {"Pm": -2.82, "Mg": -1.53}, "in_equilibrium_with": ["solid PmB₆ (structure by analogy)", "solid PmF₃ (structure by analogy)", "solid PmBO₃ (structure by analogy)", "solid PmOF (structure by analogy)"]}}, "ground_state": {"method": "r²SCAN", "program": "our DFT code", "energy_above_hull_meV_per_atom": 0, "magnetic_order": "none"}, "notes_on_the_results": {"notes": ["Aligned by the mean electrostatic potential, HSE06's valence-band top lies 0.94 eV below r²SCAN's, and its conduction-band bottom 0.24 eV above r²SCAN's, whose gap is 6.41 eV with the supercell's settings. Unless it is said below, a deep level stays put while those edges move, so its depth changes by that edge's shift.", "At a charge of +1, it has 3 F at 2.21 Å and 4 O at 2.28 to 2.77 Å, where Mg had 3 F at 1.95 to 1.99 Å and 3 O at 2.10 Å, and lies 0.4 Å off the site. At a charge of −1, it has 3 F at 2.21 to 2.34 Å, 3 O at 2.23 to 2.37 Å and 2 B at 2.67 Å, where Mg had 3 F at 1.95 to 1.99 Å and 3 O at 2.10 Å.", "The following capture's numbers are only for information, and aren't settled, since the energy of one of its two charges isn't. At a charge of −1 the defect can capture a hole from the valence-band top, which frees 5.87 eV. The atoms then move, by 2.2 amu^½ Å in mass-weighted distance, and give 2.32 eV to phonons, so the emission peaks at 3.55 eV. Of that relaxation, 0.42 eV is the correction for the cell's size, mostly for the ions' polarisation beyond it. The motion and its forces are only those within the cell. By the forces that set off that motion, the phonons' mean energy is 94 meV, and so the Huang–Rhys factor is 25. That makes the band 1.10 eV wide at half its height in the cold, and 1.13 eV at 300 K. The two states' parabolas cross 1.4 eV up, which is the classical barrier to capture without light. Any error in HSE06's gap passes into these energies. This capture is at the level (0/−1), 5.87 eV above the valence-band top and 1.72 eV below the conduction-band bottom. That isn't among the levels above, since the state at a charge of 0 misses being stable by 0.17 eV where it comes nearest. In that state, with one unpaired electron and 35% of the atoms' spin on one Pm, it has 3 F at 2.22 to 2.32 Å and 3 O at 2.29 to 2.34 Å, where Mg had 3 F at 1.95 to 1.99 Å and 3 O at 2.10 Å.", "At a charge of −1, but for the move of the conduction-band bottom to HSE06's, electrons are bound hardly more deeply than in the perfect crystal, if at all, and may lie on the host. So that charge isn't counted. Whether a charge more negative than +1 is stable isn't known, since that turns on an energy that this method can't give.", "These numbers aren't settled, and are only for information. With the Fermi level at the valence-band top, the formation energy came out at 3.35 eV at a charge of 0 and 9.22 eV at −1. Counted from the valence-band top, the runs put the level (+1/−1) at 6.05 eV.", "F₂ and O₂ are taken as no richer than at 1000 K and 1 bar, and all else is at 0 K. With the Fermi level less than 2.87 eV above the valence-band top its energy is below zero, so it would form until it had pushed the Fermi level back."]}, "run_times": {"this_property": ["Our DFT code, r²SCAN single point (20 atoms, 72 k-points): 12 s on 4 vCPUs (Intel Xeon).", "Our DFT code, HSE06 single point with band energies (20 atoms, 54 k-points, bands at 1 k-point): 32 s on 16 vCPUs (AMD EPYC).", "Our DFT code, r²SCAN single point with band energies (20 atoms, 160 k-points, bands at 4 k-points): 13 s on 4 vCPUs (Intel Xeon).", "Our DFT code, r²SCAN DFPT Γ-point phonons, permittivity and Born charges with their ground state (20 atoms, 72 k-points, further k-points of its own for the field's response): 29 s on 16 vCPUs (AMD EPYC).", "pydefect, finite-size charge corrections, 11 runs: 3 s each on 4 vCPUs (AMD EPYC), summing to 33 s.", "Its runs, timed or not, include those on the perfect crystal, and any on an element, but not those behind its hull of competing phases."]}}